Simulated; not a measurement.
{"material": "amorphous SiO₂/largely crystalline HfO₂ with an oxide layer of 50% Ti and 50% U", "family": "dipole layers between amorphous silica and largely crystalline hafnia", "design": {"dopant": "U", "codopant": "Ti", "share": 50}, "added_cations_1e14_per_cm2": {"Ti": 3.63, "U": 3.63}, "method": "Learned potentials made this structure. NEP89 quenched the two films, and PET-MAD relaxed them, and then, with every mass set to 25 u, melted the middle of the stack at 5000 K, held it at 3200 K for 4.5 ps, cooled it to 1400 K in 9 ps and then to 100 K, and relaxed it. r²SCAN at 500 eV (PAW, Γ point, dipole correction) then relaxed it for up to 12 steps, towards 0.12 eV/Å. Atoms tagged 0 stayed where the potentials put them, and those tagged 2 moved as one body. The undoped stacks' and crystalline oxides' values were calculated beforehand in the DFT code, with the same PAW files. A threshold shift is the vacuum step of a blank, which is the same stack with a layer of HfO₂, less this stack's.", "check_against_measurements": "This method missed its check: for six elements, differences between mean shifts were 0.32 V off, where 0.25 was allowed and predicting no change gives 0.44. That supports a large change's direction, and not its size. The other quantities are unchecked. Measured with Ti alone, in other stacks: about +0.25 V for 1 nm of its oxide (Maeng et al., Applied Physics Letters 96, 082905, 2010). No measured shift was compared for U.", "limits": "There is no silicon channel, gate metal or fixed charge, and the layer was put at the interface by hand. The potentials have no explicit long-range electrostatics. PET-MAD's energies favour large dipoles more than r²SCAN's do, so it probably exaggerates differences between layers. The slab's free faces can set its gap. The melt's height is fixed by an assumed volume for each oxide, which the added thickness mostly repeats.", "note": "This is one small glass. Its step scatters from glass to glass by 0.6 to 1.2 V, depending on the layer, so only the mean of many is a prediction. A state's shares are as the DFT code divides it among the atoms, and another division would give other shares.", "zero_of_the_shifts": "The blank only adds HfO₂ to HfO₂, which should shift nothing, yet its vacuum step lies 0.26 ± 0.05 V from that of the stack with no layer, for an unknown cause. So the zero of these shifts is unsure by about that much, and those from the blank were mostly more negative than the measured ones. This layer's mean shift is negative from the blank and positive from the stack with no layer, so the calculation doesn't show which way it moves a threshold.", "threshold_shift_of_all_cells_V": {"mean": -0.193, "standard_error": 0.068, "cells": 116, "mean_from_the_stack_with_no_layer": 0.072}, "r2SCAN": {"vacuum_step_hafnia_less_silica_eV": -1.151, "slab_gap_eV": 0.97, "highest_filled_state_shares": {"O": 0.93, "Si": 0.0, "Hf": 0.06, "U": 0.01, "Ti": 0.0}, "lowest_empty_state_shares": {"O": 0.09, "Si": 0.0, "Hf": 0.0, "U": 0.9, "Ti": 0.01}, "threshold_shift_V": -0.188, "largest_force_left_eV_per_angstrom": 0.087, "dopants": {"Ti": {"effective_coordination_number": 4.31, "oxygen_bond_angstrom": 1.866, "share_of_its_oxygens_on_Si": 0.56, "share_of_its_oxygens_on_Hf": 0.19}, "U": {"effective_coordination_number": 4.19, "oxygen_bond_angstrom": 1.996, "share_of_its_oxygens_on_Si": 0.16, "share_of_its_oxygens_on_Hf": 0.53}}, "Si_O_Si_bridges": 41, "oxygens_on_one_Si": 14, "O_O_bonds": 0}, "structure_from_the_learned_potentials": {"cell_angstrom": [10.5, 10.5, 30.0], "elements": "O Si O O O O Si O O O Si O O O Si O O Si O Si O Si O O O Si O Si Si O Si Si O O O O Si O O O O O Si O O O O O Si Si Si Si O O O O O O O O Si O O Si Si Si O O Si O Si O Hf O O O Hf Hf Hf O O O Hf Hf O O O Hf Hf O O Hf O O O O Hf O O Hf Hf Hf O O O O O O Hf O Hf O O O O O Hf O Hf Hf O Hf O Hf O O O O O O Hf O Hf O O O O O Hf Hf O O O O O O O O O O U U O O U O O O Ti O Ti Ti O O Ti U O O O O O O", "tags": "1010111101100101101110101000101111011100001000010010101001000001011011002222222111221221121211111221122211222111212121212121212122112212121112111111111111111111111111111111", "positions_angstrom": [[2.975, 7.485, 16.048], [9.276, 6.598, 8.89], [1.153, 10.171, 10.248], [2.996, 5.014, 5.173], [7.164, 1.936, 11.367], [7.25, 8.133, 11.585], [7.097, 2.928, 12.68], [5.52, 10.481, 15.13], [1.563, 6.036, 6.904], [8.714, 6.305, 10.37], [10.288, 9.994, 11.141], [9.256, 2.443, 7.458], [2.486, 1.594, 8.898], [3.451, 0.755, 11.128], [8.118, 1.306, 7.347], [9.971, 8.419, 11.237], [3.762, 3.533, 11.318], [5.619, 5.34, 8.444], [0.124, 4.34, 11.551], [2.622, 0.271, 9.837], [7.957, 4.196, 15.877], [3.418, 9.474, 7.427], [1.096, 0.375, 14.943], [8.483, 7.932, 8.372], [4.53, 2.616, 17.029], [4.455, 5.193, 5.876], [5.246, 6.572, 5.514], [1.819, 4.564, 6.241], [3.01, 2.182, 11.801], [4.248, 5.209, 7.534], [10.445, 0.996, 14.007], [0.361, 3.22, 10.361], [1.604, 3.769, 19.028], [9.41, 2.503, 10.219], [0.328, 7.123, 8.837], [4.195, 6.052, 12.177], [6.514, 8.826, 12.839], [0.322, 2.496, 13.532], [0.644, 3.569, 8.745], [4.739, 2.2, 7.59], [10.146, 8.079, 6.463], [4.772, 8.794, 6.852], [8.72, 7.439, 11.532], [6.522, 4.073, 7.925], [7.016, 1.912, 6.313], [3.622, 9.763, 9.03], [6.17, 6.789, 7.972], [5.719, 7.737, 13.855], [5.922, 2.996, 6.834], [5.887, 7.631, 6.599], [8.163, 1.46, 10.19], [8.675, 8.676, 6.946], [5.382, 9.903, 12.419], [8.685, 10.321, 6.995], [1.511, 2.349, 11.127], [0.257, 4.085, 6.138], [2.465, 3.141, 6.762], [9.571, 4.042, 19.136], [2.119, 8.528, 7.28], [7.323, 1.287, 8.761], [10.026, 3.853, 7.591], [3.101, 0.407, 6.694], [5.366, 3.873, 5.574], [4.845, 4.73, 11.48], [0.922, 7.451, 7.343], [3.85, 8.134, 17.349], [6.068, 4.143, 12.353], [9.201, 5.213, 7.991], [10.107, 3.855, 13.051], [5.359, 5.216, 10.015], [3.167, 1.871, 7.442], [7.318, 8.254, 6.109], [9.7, 2.381, 23.297], [8.346, 9.385, 24.758], [3.095, 5.88, 24.768], [8.345, 5.88, 24.759], [9.713, 5.88, 23.29], [7.044, 4.128, 24.396], [9.713, 9.382, 23.289], [0.267, 9.498, 17.361], [1.691, 9.411, 20.984], [4.114, 9.318, 21.179], [1.798, 7.63, 24.397], [7.05, 7.631, 24.389], [1.152, 7.647, 19.287], [8.287, 0.645, 22.807], [5.896, 2.383, 24.825], [0.277, 2.3, 19.672], [8.07, 7.729, 20.667], [3.037, 4.123, 22.816], [10.406, 0.097, 12.633], [1.791, 0.633, 24.404], [4.196, 4.085, 19.223], [1.761, 5.735, 20.714], [9.436, 5.906, 20.995], [8.52, 3.632, 12.95], [5.314, 5.791, 19.424], [0.643, 2.381, 24.827], [5.566, 4.128, 23.012], [8.232, 4.296, 20.622], [2.822, 3.951, 20.751], [4.461, 5.881, 23.295], [0.317, 4.128, 23.014], [5.905, 5.886, 24.817], [6.981, 6.747, 18.348], [1.534, 0.721, 19.237], [3.05, 7.633, 22.813], [5.565, 0.635, 23.013], [4.449, 2.382, 23.304], [3.974, 7.406, 18.846], [3.051, 0.547, 20.695], [6.637, 2.067, 13.97], [5.906, 9.379, 24.819], [6.846, 1.965, 20.194], [5.576, 7.632, 23.001], [9.315, 2.478, 21.189], [7.044, 0.634, 24.396], [1.966, 3.182, 16.302], [4.46, 9.382, 23.297], [9.22, 8.252, 17.002], [3.087, 2.384, 24.785], [2.751, 7.673, 20.686], [8.288, 4.122, 22.808], [0.549, 5.644, 19.019], [0.654, 5.884, 24.821], [9.453, 0.693, 19.306], [3.094, 9.384, 24.769], [4.164, 2.337, 21.19], [0.317, 0.635, 23.014], [3.036, 0.644, 22.818], [1.655, 9.292, 15.923], [3.665, 5.251, 14.727], [1.792, 4.128, 24.404], [8.337, 2.383, 24.776], [6.968, 9.354, 20.615], [0.328, 7.632, 23.004], [6.89, 5.983, 20.755], [8.3, 7.633, 22.803], [8.1, 0.464, 20.752], [0.313, 9.528, 19.49], [9.536, 6.24, 17.55], [0.653, 9.378, 24.82], [4.23, 5.958, 21.124], [0.105, 7.914, 15.406], [9.051, 1.071, 14.839], [3.425, 1.784, 13.336], [3.225, 9.244, 14.123], [9.05, 8.35, 19.0], [0.023, 4.945, 14.189], [4.459, 0.726, 19.115], [7.554, 5.43, 17.088], [3.192, 4.344, 16.909], [1.835, 5.724, 17.462], [5.322, 8.201, 16.706], [5.605, 2.218, 18.615], [4.92, 5.38, 17.215], [1.585, 2.369, 21.169], [7.534, 9.43, 13.929], [4.349, 0.169, 13.724], [7.793, 7.188, 15.791], [7.299, 0.972, 15.364], [0.036, 6.721, 13.982], [9.046, 6.828, 12.981], [3.013, 9.508, 17.401], [6.631, 8.662, 15.523], [3.636, 6.994, 13.984], [6.986, 1.696, 16.999], [1.664, 7.064, 13.301], [6.815, 4.208, 18.898], [7.801, 9.668, 16.491], [9.506, 9.355, 21.217], [8.93, 0.055, 10.438]]}, "structure_after_r2SCAN": {"cell_angstrom": [10.5, 10.5, 30.0], "elements": "O Si O O O O Si O O O Si O O O Si O O Si O Si O Si O O O Si O Si Si O Si Si O O O O Si O O O O O Si O O O O O Si Si Si Si O O O O O O O O Si O O Si Si Si O O Si O Si O Hf O O O Hf Hf Hf O O O Hf Hf O O O Hf Hf O O Hf O O O O Hf O O Hf Hf Hf O O O O O O Hf O Hf O O O O O Hf O Hf Hf O Hf O Hf O O O O O O Hf O Hf O O O O O Hf Hf O O O O O O O O O O U U O O U O O O Ti O Ti Ti O O Ti U O O O O O O", "tags": "1010111101100101101110101000101111011100001000010010101001000001011011002222222111221221121211111221122211222111212121212121212122112212121112111111111111111111111111111111", "positions_angstrom": [[2.867, 7.476, 15.863], [9.276, 6.598, 8.89], [1.147, 10.168, 10.244], [2.996, 5.014, 5.173], [7.121, 1.96, 11.336], [7.224, 8.244, 11.438], [7.038, 2.96, 12.638], [5.424, 10.493, 14.991], [1.563, 6.036, 6.904], [8.688, 6.32, 10.355], [10.28, 10.014, 11.134], [9.256, 2.443, 7.458], [2.486, 1.594, 8.898], [3.404, 0.792, 11.137], [8.118, 1.306, 7.347], [9.957, 8.435, 11.259], [3.695, 3.583, 11.268], [5.619, 5.34, 8.444], [0.083, 4.396, 11.512], [2.613, 0.27, 9.83], [7.801, 4.169, 15.648], [3.418, 9.474, 7.427], [1.09, 0.467, 14.875], [8.483, 7.932, 8.372], [4.288, 2.526, 16.898], [4.455, 5.193, 5.876], [5.246, 6.572, 5.514], [1.819, 4.564, 6.241], [2.952, 2.236, 11.772], [4.248, 5.209, 7.534], [10.399, 1.058, 13.968], [0.32, 3.252, 10.347], [1.399, 3.715, 18.788], [9.367, 2.55, 10.212], [0.328, 7.123, 8.837], [4.153, 6.125, 12.045], [6.477, 8.935, 12.684], [0.254, 2.554, 13.477], [0.644, 3.569, 8.745], [4.739, 2.2, 7.59], [10.146, 8.079, 6.463], [4.772, 8.794, 6.852], [8.66, 7.487, 11.477], [6.522, 4.073, 7.925], [7.016, 1.912, 6.313], [3.622, 9.763, 9.03], [6.17, 6.789, 7.972], [5.655, 7.828, 13.649], [5.922, 2.996, 6.834], [5.887, 7.631, 6.599], [8.146, 1.482, 10.184], [8.675, 8.676, 6.946], [5.367, 10.03, 12.275], [8.685, 10.321, 6.995], [1.456, 2.373, 11.112], [0.257, 4.085, 6.138], [2.465, 3.141, 6.762], [9.356, 4.004, 18.837], [2.119, 8.528, 7.28], [7.323, 1.287, 8.761], [10.026, 3.853, 7.591], [3.101, 0.407, 6.694], [5.366, 3.873, 5.574], [4.8, 4.752, 11.439], [0.922, 7.451, 7.343], [3.762, 8.115, 17.154], [5.989, 4.167, 12.351], [9.201, 5.213, 7.991], [10.036, 3.905, 12.998], [5.376, 5.215, 10.005], [3.167, 1.871, 7.442], [7.318, 8.254, 6.109], [9.563, 2.324, 23.028], [8.208, 9.328, 24.489], [2.958, 5.824, 24.498], [8.208, 5.823, 24.49], [9.576, 5.822, 23.021], [6.907, 4.071, 24.128], [9.576, 9.325, 23.02], [0.159, 9.494, 17.151], [1.546, 9.362, 20.758], [3.971, 9.267, 20.899], [1.661, 7.573, 24.128], [6.913, 7.574, 24.12], [1.047, 7.603, 19.033], [8.15, 0.588, 22.538], [5.758, 2.326, 24.556], [0.116, 2.236, 19.416], [7.934, 7.633, 20.395], [2.9, 4.066, 22.547], [10.391, 0.133, 12.615], [1.654, 0.576, 24.136], [4.006, 4.105, 18.942], [1.595, 5.685, 20.482], [9.301, 5.848, 20.694], [8.453, 3.68, 12.888], [5.194, 5.758, 19.207], [0.506, 2.324, 24.558], [5.429, 4.071, 22.744], [8.071, 4.213, 20.378], [2.638, 3.911, 20.492], [4.324, 5.824, 23.026], [0.18, 4.071, 22.745], [5.768, 5.829, 24.548], [6.959, 6.67, 18.22], [1.392, 0.669, 18.992], [2.912, 7.576, 22.544], [5.428, 0.578, 22.744], [4.312, 2.325, 23.035], [3.877, 7.359, 18.618], [2.896, 0.483, 20.44], [6.563, 2.088, 13.909], [5.769, 9.322, 24.55], [6.717, 1.924, 20.011], [5.439, 7.575, 22.732], [9.187, 2.428, 20.92], [6.907, 0.577, 24.127], [1.852, 3.35, 15.941], [4.323, 9.326, 23.028], [9.136, 8.228, 16.768], [2.95, 2.327, 24.516], [2.616, 7.623, 20.441], [8.151, 4.065, 22.539], [0.398, 5.592, 18.794], [0.517, 5.827, 24.552], [9.297, 0.618, 19.062], [2.957, 9.327, 24.5], [4.042, 2.302, 20.847], [0.18, 0.578, 22.745], [2.899, 0.588, 22.549], [1.573, 9.326, 15.777], [3.618, 5.322, 14.494], [1.655, 4.071, 24.134], [8.2, 2.326, 24.507], [6.835, 9.259, 20.29], [0.191, 7.574, 22.735], [6.736, 5.901, 20.58], [8.163, 7.576, 22.534], [7.94, 0.366, 20.494], [0.177, 9.47, 19.274], [9.452, 6.192, 17.261], [0.516, 9.321, 24.551], [4.069, 5.907, 20.868], [0.056, 7.953, 15.185], [9.004, 1.112, 14.792], [3.375, 1.868, 13.308], [3.166, 9.239, 13.905], [8.964, 8.261, 18.742], [-0.053, 5.008, 14.124], [4.354, 0.641, 18.88], [7.479, 5.362, 16.914], [3.147, 4.359, 16.641], [1.807, 5.684, 17.321], [5.226, 8.169, 16.509], [5.406, 2.202, 18.497], [4.959, 5.34, 16.976], [1.438, 2.307, 20.912], [7.487, 9.496, 13.804], [4.295, 0.232, 13.584], [7.657, 7.172, 15.621], [7.222, 0.984, 15.282], [-0.014, 6.758, 13.792], [8.898, 6.839, 12.926], [2.944, 9.496, 17.228], [6.549, 8.658, 15.356], [3.574, 7.083, 13.8], [6.834, 1.71, 16.888], [1.635, 7.044, 13.087], [6.625, 4.131, 18.732], [7.706, 9.661, 16.342], [9.353, 9.283, 20.953], [8.937, 0.089, 10.425]]}, "run_times": ["melt and quench of 2 cells with the learned potential PET-MAD, 64 runs (172 atoms): 2,239 to 7,518 s each on 4 vCPUs (AMD EPYC, Intel Xeon).", "r²SCAN relaxation, 127 runs (172 atoms): 419 to 7,161 s each on 16 vCPUs (AMD EPYC, Intel Xeon).", "HSE06 single point, 3 runs (172 atoms): 728 to 854 s each on 16 vCPUs (AMD EPYC)."]}